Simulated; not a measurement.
{"fragment": "AlF", "formula": "AlF", "face": "Al₃Ta(110)", "about": "Part of a network of reactions for the thermal atomic layer deposition of Al3Ta on itself. The slab was cut from the crystal at rev-vdW-DF2's lattice (a = 3.846, c = 8.550 Å), and is 8.1 Å thick, with its lowest 57% of atoms held and Al outermost. In rev-vdW-DF2 it had the lowest surface energy of 23 endings of 9 low-index faces that aren't polar, each in its smallest cell, at chemical potentials midway between those of the film's equilibria with its two neighbouring solids. In rev-vdW-DF2's tests of this slab with Cl, CO and an adatom, a finer k-mesh than the energies' moved an energy of adsorption by up to 0.01 eV (0.7%), a wider cell (where the site was the same) by 0.01 eV (0.6%), and more held layers by 0.04 eV (2.3%), where the percentages are of those energies' mean size.", "method": "Plane-wave PAW DFT. rev-vdW-DF2 made the structures and vibrations, from starts that learned potentials proposed, and r²SCAN+rVV10, optB88-vdW and RPBE are single points on those structures. optB88-vdW is close kin to rev-vdW-DF2, so their agreement shows little, and RPBE has no dispersion, so it binds large fragments too weakly. A star marks what is adsorbed. Each fragment is alone in its cell on a clean face, where a film that grows is crowded and rough. Energies are electronic, with no zero-point energy unless they say so. The slab is Al66Ta18, with its lowest 48 atoms held, in a cell of 1.40 nm² by 25 Å, with a dipole correction. Its k-mesh is 2×2 shifted for structures and 3×3 for energies, which are extrapolated from a Gaussian smearing of 0.2 eV. Each energy had a search for lower electronic states. rev-vdW-DF2's also tested for a magnet, and the other methods have spin only where it found one. Free molecules and solids were relaxed in rev-vdW-DF2 too, in cells and meshes of their own, and each method has one cutoff for them and the slab. Atoms count as bonded within 1.22 times the sum of their covalent radii plus 0.1 Å, and hollows of different stacking aren't told apart. Wavenumbers are with the slab held still, so by the reduced mass the stretch of a bond to one of its atoms is too low, by up to about half where that atom is much the lighter.", "search": "The learned potential PET-MAD relaxed 40 starts, which were made by docking it at random sites. It then tried 16 changes to the lowest. Another learned potential relaxed 48 more starts. DFT relaxed 5 of the proposed structures.", "known_errors": ["Against 9 binding energies of H, O and small molecules on Ru, Rh and Ir, derived from measurements, the mean absolute error was 0.33 eV (29% of the mean size) in rev-vdW-DF2, 0.49 (43%) in r²SCAN+rVV10, 0.33 (29%) in optB88-vdW and 0.29 (25%) in RPBE. In rev-vdW-DF2, all of them were too strong. RPBE's error is mostly that of NH₃ and two alkanes, which it binds too weakly or not at all. In rev-vdW-DF2, 7 differences between them of over 0.2 eV (0.61 on average) were 25% off, and 100% had the right sign. So rev-vdW-DF2 missed our pass mark (0.2 eV and 25%, with differences under 50% off and 85% right in sign). Trends between faces are barely tested. No measured case had a halogen, a precursor or a large ligand, or was on Mo or a compound.", "In all 26 whole reactions that were checked against tabulated enthalpies (of metal halides, carbonyls and RuO₄), all four methods put the way from the gaseous precursor to the film too far uphill, by a mean 1.6 to 1.9 eV a molecule (47% to 57% of the mean size). Their spread doesn't show this error, and how it's shared among the steps is unknown.", "A random 75 early fragments were searched again, about three times as hard and from another seed. In rev-vdW-DF2 that found a state over 0.1 eV lower (3% of a mean formation energy) in 6 of them, by at most 0.8 eV. The larger ones among them had had about 50 to 65 starts on PET-MAD, where later ones have 112."], "adsorption_energy_eV": {"reaction": "AlF(g) → AlF*", "rev-vdW-DF2": -1.27, "r²SCAN+rVV10": -1.65, "optB88-vdW": -1.19, "RPBE": -1.17, "range": "0.48 eV, 36% of their mean size (0.46 eV without RPBE)", "signs": "agree"}, "formation_energy_eV": {"reaction": "Al(solid) + HF(g) → AlF* + 0.5 H2(g)", "rev-vdW-DF2": -1.22, "r²SCAN+rVV10": -1.2, "optB88-vdW": -1.34, "RPBE": -1.12, "range": "0.22 eV, 18% of their mean size (0.14 eV without RPBE)", "signs": "agree"}, "desorption": {"about": "Whole, by detailed balance with an ideal gas, assuming that every collision sticks with no barrier, on 15 sites a nm². It may react sooner. The adsorbate's atoms vibrate harmonically on a rigid slab, with imaginary modes and those under 50 cm⁻¹ raised to that, which understates the entropy of what is loosely bound.", "°C": [200, 300, 400], "rev-vdW-DF2_zero_point_change_on_adsorbing_eV": 0.03, "free_energy_of_adsorption_at_10_Pa_eV": {"rev-vdW-DF2": [-0.16, 0.06, 0.27], "r²SCAN+rVV10": [-0.54, -0.32, -0.11], "optB88-vdW": [-0.08, 0.14, 0.36], "RPBE": [-0.07, 0.15, 0.37]}, "log10_rate_constant_per_s": {"rev-vdW-DF2": [2.3, 4.5, 6.0], "r²SCAN+rVV10": [-1.7, 1.2, 3.2], "optB88-vdW": [3.2, 5.3, 6.7], "RPBE": [3.4, 5.4, 6.8], "range": [5.1, 4.2, 3.6], "range_without_RPBE": [4.9, 4.1, 3.5]}}, "in_rev-vdW-DF2": {"bonded": "Al to 5 Al", "bonds_to_the_slab_Å": {"Al1–Al(s)": [2.76, 2.85, 2.86, 2.86, 2.86]}, "own_bonds_Å": {"Al1–F2": 1.68}, "bader_charge_e": -0.15, "bader_charges_e": {"Al1": 0.75, "F2": -0.9}, "work_function_eV": {"clean": 4.01, "with_it": 4.6}, "largest_move_of_a_slab_atom_Å": 0.23, "wavenumbers_cm-1": "34 75 114 127 179 756", "poses_and_their_eV_above_it_on_the_structures_mesh": [["Al to 5 Al", 0.0], ["Al to 3 Al and 1 Ta", 0.01], ["Al to 4 Al and 1 Ta", 0.02]], "structure_Å": "Al1 0.00 0.00 1.48; F2 -0.03 0.00 3.16; Al(s) 0.01 0.00 -1.27; Al(s) -1.32 -2.11 0.08; Al(s) 1.34 2.11 0.08; Al(s) 1.34 -2.11 0.08; Al(s) -1.32 2.11 0.08"}, "run_times": ["a search for a fragment's poses with the learned potential PET-MAD (86 atoms): 171 s on 16 vCPUs (Intel Xeon).", "relaxations with a learned potential, and not DFT (86 atoms): 8 s on one shared H100.", "rev-vdW-DF2 relaxation of a slab, 6 runs (84 to 86 atoms): 35 to 511 s each on 16 vCPUs (AMD EPYC, Intel Xeon).", "rev-vdW-DF2 single point on a slab, with a search for lower electronic states, 4 runs (84 to 86 atoms): 18 to 313 s each on 16 vCPUs (AMD EPYC, Intel Xeon).", "r²SCAN+rVV10 single point on a slab, with a search for lower electronic states, 2 runs (84 to 86 atoms): 126 to 173 s each on 16 vCPUs (AMD EPYC).", "optB88-vdW single point on a slab, with a search for lower electronic states, 2 runs (84 to 86 atoms): 29 to 50 s each on 16 vCPUs (AMD EPYC).", "RPBE single point on a slab, with a search for lower electronic states, 2 runs (84 to 86 atoms): 28 to 56 s each on 16 vCPUs (AMD EPYC).", "rev-vdW-DF2 force constants of an adsorbate by finite differences in the DFT code (86 atoms): 138 s on 16 vCPUs (AMD EPYC)."]}